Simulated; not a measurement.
{"formula": "Er4O3Br4", "space_group": "Pmm2", "property": "effective masses", "method": {"name": "r²SCAN+rVV10 without spin–orbit coupling or phonons, as the bare bands' conductivity masses, averaged over each edge's carriers at 300 K", "program": "Our DFT code and BoltzTraP2 26.3.1"}, "notes": ["The layers lie in the ab plane.", "A carrier's mass is the harmonic mean over directions.", "The distance to the next band is the least at one k-point, among the states within 0.1 eV of the edge.", "Real 4f levels, which are left out, can lie within the gap, and then take the place of a band edge.", "Coordinates of k are in the reciprocal axes of the conventional cell.", "The remaining notes are on the crystal's structure and ground state.", "Er is calculated as trivalent, with its 4f electrons held in the core, so their moment and levels are left out. Its PAW file is pslibrary's, regenerated with an added f projector that was set by agreement with VASP.", "The gap in r²SCAN+rVV10 is typically 20 to 30% too narrow, by our tests."], "caution": "Some of these results are doubtful; see the notes after them.", "structure": {"cell": {"a": 3.72, "b": 7.456, "c": 8.318}, "sites": [["Er", "1a", 0, 0, 0], ["Er", "1b", 0, 0.5, 0.0077], ["Er", "2h", 0.5, 0.2519, 0.7288], ["O", "1c", 0.5, 0, 0.8655], ["O", "2g", 0, 0.2583, 0.8663], ["Br", "1a", 0, 0, 0.5353], ["Br", "1b", 0, 0.5, 0.5391], ["Br", "2h", 0.5, 0.2487, 0.1968]], "relaxed_in": "r²SCAN+rVV10", "starting_structure": "a calculated one from the Open Quantum Materials Database"}, "values": {"electron_mass_mₑ": 0.83, "electron_masses_by_direction_mₑ": {"along a": 0.75, "along b": 0.84, "along c": 0.93}, "electron_mass_within_layers_mₑ": 0.79, "electron_density_of_states_mass_mₑ": 0.79, "effective_density_of_conduction_states_at_300_K_per_cm3": 1.8e+19, "conduction_bottom_at": "Γ", "distance_to_the_next_conduction_band_eV": 0.63, "hole_mass_mₑ": 4.3, "hole_masses_by_direction_mₑ": {"along b": 3.1, "along a": 3.3, "along c": 15}, "hole_mass_within_layers_mₑ": 3.2, "hole_density_of_states_mass_mₑ": 4.3, "effective_density_of_valence_states_at_300_K_per_cm3": 2.2e+20, "valence_top_at": "zone-boundary point k = (0.5, 0, 0)", "distance_to_the_next_valence_band_eV": "over 3"}, "ground_state": {"method": "r²SCAN+rVV10", "program": "our DFT code", "energy_above_hull_meV_per_atom": 0, "magnetic_order_without_4f_moments": "none"}, "notes_on_the_results": {"notes": ["Holes, whose edge lies at the zone-boundary point k = (0.5, 0, 0): 3.08 mₑ along b, 3.34 along a and 14.7 along c, with a harmonic mean of 4.33. Within the layers the mass runs from 3.08 mₑ along b to 3.34 along a, with a harmonic mean of 3.20. Their density-of-states mass, with all bands and valleys, is 4.27 mₑ. At the edge's own wavevector, the next band lies 3.97 eV lower. Among the states within 0.1 eV of the edge, that vertical distance falls to about 3.71 eV."], "on_the_method": {"known_error": "We have no test on bands as narrow as its holes', whose masses depend strongly on the functional, and whose real carriers often hop as small polarons."}}, "run_times": {"this_property": ["Our DFT code, r²SCAN+rVV10 single point with band energies (11 atoms, 40 k-points, bands at 50 k-points): 23 s on 4 vCPUs (Intel Xeon).", "Our DFT code, r²SCAN+rVV10 single point with band energies, 4 runs (11 atoms, 40 k-points): from 12 s (bands at 219 k-points) to 52 s (bands at 320 k-points) on 16 vCPUs (Intel Xeon), summing to 1.7 min.", "BoltzTraP2, band interpolation and Boltzmann transport (11 atoms, 2 bands, 302 irreducible k-points): 2 s on 4 vCPUs (AMD EPYC).", "Together these used 29 vCPU-minutes."]}}